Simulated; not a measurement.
{"formula": "InAl3P4", "space_group": "P-43m", "property": "self-trapping of a carrier as a small polaron", "of": {"carrier": "hole"}, "method": {"name": "r²SCAN supercell at one k-point, searched from several distortions in PBEsol, with the carrier's self-interaction avoided by taking its energy from an orbital of the distorted, neutral cell and its forces from a run with a twentieth of it", "program": "VASP 6.6.1, with our DFT code for the permittivities", "known_error": "In 34 cases in oxides and halides, of which only three were free holes, it agreed with measurement on whether a carrier traps itself."}, "notes": ["A starting distortion around a single atom was calculated for P and In, and for no other element.", "The remaining notes are on the crystal's structure and ground state.", "The gap in r²SCAN is typically 20 to 30% too narrow, by our tests."], "values": {"trapping_energy_eV": 0.0}, "structure": {"cell": {"a": 5.58}, "sites": [["In", "1a", 0, 0, 0], ["Al", "3c", 0, 0.5, 0.5], ["P", "4e", 0.261, 0.261, 0.261]], "relaxed_in": "r²SCAN", "starting_structure": "an ordered model of a disordered alloy, made by putting other elements into a structure from the Materials Project or the Crystallography Open Database and relaxing it with the learned potential PET-OMat"}, "ground_state": {"method": "r²SCAN", "program": "our DFT code", "energy_above_hull_meV_per_atom": 12, "magnetic_order": "none"}, "notes_on_the_results": {"notes": ["The supercell has 48 atoms, and its images lie 9.7 Å apart. In that cell, at one mean-value k-point, away from Γ, VASP relaxed two starting distortions with PBEsol, in which none bound the hole, and then the likeliest of them with r²SCAN. In r²SCAN, at that k-point, the undistorted cell's highest filled orbital is 78% on P, 14% on In and 8% on Al, counting only what lies within spheres about the atoms.", "No self-trapped hole was found. From the likeliest starting structure it spread too far to count as localised in both functionals, even when the forces that it exerts on the atoms were artificially increased. So the trapping energy is given as 0. A large polaron, wider than the cell, isn't ruled out."]}, "run_times": {"this_property": ["Our DFT code, r²SCAN single point (8 atoms, 54 k-points): 6 s on 4 vCPUs (AMD EPYC).", "Our DFT code, r²SCAN DFPT Γ-point phonons, permittivity and Born charges with their ground state (8 atoms, 5×5×5 k-mesh, 5×5×5 k-mesh for the density and further k-points of its own for the field's response): 13 s on 16 vCPUs (AMD EPYC)."]}}